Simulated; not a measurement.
{"formula": "AgCuZnSiTe4", "space_group": "I-4", "property": "point defect", "of": {"defect": "Si vacancy"}, "method": {"name": "HSE06 supercell at one k-point, with the atoms held where r²SCAN+rVV10 left them after a search in PBEsol, and corrected for its size, with a higher spin's energy counted from its closed shell's by a second code", "program": "VASP 6.6.1, with our DFT code for the band gap and the permittivities, our DFT code for the step to the valence-band top, our DFT code for the energy of a higher spin against its closed shell, and pydefect 0.10.1 for the correction", "known_error": "This sort of defect wasn't checked systematically, but donors' levels deeper than 0.1 eV were 0.3 eV from measured ones on average, and anion vacancies' 0.5 eV. Any check of this hybrid's levels against measurement, here or in the notes, used r²SCAN's step from the supercell's highest filled level to the valence-band top. None was repeated with the hybrid's own step, which is used here. That step is calculated in our DFT code, and is taken to be the same in VASP. None of those checks against measurement had a state whose energy was counted from its closed shell's by a second code, as one is here."}, "notes": ["The remaining notes are on the crystal's structure and ground state.", "The ground state's two gaps alone don't show whether spin–orbit coupling has inverted the bands.", "r²SCAN+rVV10 puts Cu's and Ag's filled d levels too high, so such a compound's gap is typically 0.6 to 1.1 eV too narrow, and can close.", "With spin–orbit coupling a gap in r²SCAN+rVV10 is usually too narrow, unless the bands are inverted, so it needn't be nearer the real one than the gap without."], "caution": "Some of these results are doubtful; see the notes after them.", "structure": {"cell": {"a": 6.038, "c": 12.176}, "sites": [["Ag", "2a", 0, 0, 0], ["Cu", "2b", 0, 0, 0.5], ["Zn", "2c", 0, 0.5, 0.25], ["Si", "2d", 0, 0.5, 0.75], ["Te", "8g", 0.228, 0.2461, 0.6266]], "relaxed_in": "r²SCAN+rVV10", "starting_structure": "a calculated one from the Open Quantum Materials Database"}, "values": {"host_band_gap_eV": 0.98, "stable_charges": null, "transition_levels": [{"charges": "+2/+1", "above_valence_band_eV": null, "below_conduction_band_eV": null}, {"charges": "+1/0", "above_valence_band_eV": null, "below_conduction_band_eV": null}, {"charges": "0/-1", "above_valence_band_eV": 0.46, "below_conduction_band_eV": 0.53}, {"charges": "-1/-2", "above_valence_band_eV": null, "below_conduction_band_eV": null}, {"charges": "-2/-3", "above_valence_band_eV": null, "below_conduction_band_eV": null}]}, "ground_state": {"method": "r²SCAN+rVV10", "program": "our DFT code", "energy_above_hull_meV_per_atom": 28, "magnetic_order": "none"}, "notes_on_the_results": {"notes": ["Charges from +2 to −4 were calculated, in a supercell of 48 atoms whose images lie 11.3 Å apart. There, at one mean-value k-point, away from Γ, VASP relaxed 40 defect structures with PBEsol, and then, with r²SCAN+rVV10, the best at each charge that the defect held. A relaxation stops, often at its first step in the second functional, once it is predicted to gain under 4 meV more in the first or 8 meV in the second, and that gain is counted. One that runs out of steps may have up to 50 meV left. The size correction (after Kumagai and Oba) uses a static permittivity of 11.1 to 11.9 by axis, from our DFT code's perturbation theory with r²SCAN. That functional gives this crystal a direct gap of only 0.48 eV, so the permittivity is a rough one, from a coarse k-mesh that avoids the points of high symmetry.", "VASP then ran HSE06 on eight of the defect's structures and on the perfect cell, with the atoms held. Those are the states that were stable in r²SCAN or might become so, and the hybrid hasn't tested any other charge. The valence-band top is the perfect cell's highest level, moved by HSE06's own step from its k-point to the true top, and the gap of 1.0 eV is HSE06's by our DFT code. These values leave out spin–orbit coupling, which narrows the ground state's gap by 0.17 eV. The step from the perfect cell's highest filled level to the valence-band top is 0.35 eV, by two HSE06 runs in our DFT code on r²SCAN+rVV10's structures: the perfect supercell at its one k-point, and the crystal's own cell on a k-mesh. Having only one k-point shifts that level, usually downwards through the exact exchange, and counting the step from it cancels that error.", "A hybrid can put a charge's structures and spins in another order than r²SCAN+rVV10 does, and tends to favour bonds between anions. So any other one that r²SCAN+rVV10 had relaxed was to be repeated too, if by r²SCAN+rVV10's differences of energy it would come within 0.2 eV of being stable in HSE06, or within 0.8 eV where it has more such bonds than r²SCAN+rVV10's choice. That added three runs, at a charge of +1, 0 and −2, but none of them changes the stable states.", "The level (0/−1) lies 0.46 eV above the valence-band top and 0.53 eV below the conduction-band bottom.", "At a charge of −3, with one unpaired electron and 47% of the atoms' spin on three Te, its 4 nearest Te (at first 2.55 Å away) move about 0.15 Å inwards. At a charge of −2, with two unpaired electrons and 51% of the atoms' spin on four Te, its 4 nearest Te (at first 2.55 Å away) move about 0.2 Å inwards. At a charge of −1, with one unpaired electron and 61% of the atoms' spin on four Te and one Cu, its 4 nearest Te (at first 2.55 Å away) move by 0.1 to 0.3 Å inwards. At a charge of 0, one Te atom nearby moves 1.5 Å towards the site, and then has 1 Ag at 2.74 Å and 2 Te at 2.86 Å. At a charge of +1, with one unpaired electron and 39% of the atoms' spin on one Te, one Te atom nearby moves 1.6 Å towards the site, and then has 1 Ag at 2.80 Å and 2 Te at 2.85 Å.", "Where a closed shell's last filled and first empty orbitals lay close in energy and were at least partly localised, our DFT code relaxed it in r²SCAN+rVV10 both without spin and as a triplet. For the charge of 0, where they lay 0.60 eV apart, the triplet lies 0.47 eV higher than the closed shell once the spread carriers have moved with the band edges (0.25 eV lower before). So the spin at 0 is unsure in r²SCAN+rVV10. For the charge of −2, where they lay 0.19 eV apart, the triplet lies 0.06 eV higher than the closed shell. So the spin at −2 is unsure in r²SCAN+rVV10. Our DFT code then ran HSE06 on both spins, each held at its own structure in r²SCAN+rVV10. The higher spin's energy is VASP's for the closed shell plus our DFT code's difference, and its atoms' spins are our DFT code's, by Hirshfeld's partition. In HSE06 the triplet at 0 is 0.14 eV higher than the closed shell. That is too near for HSE06 to settle the spin. At the closed shell's structure instead, the triplet lies 0.80 eV higher than the closed shell. In HSE06 the triplet at −2 is 0.04 eV lower than the closed shell, and takes its place. That is too near for HSE06 to settle the spin. At the closed shell's structure instead, the triplet lies no higher or lower than the closed shell. No state with opposed spins and no net moment was sought.", "At a charge of −2 or above, the vacancy's holes can bond the anions around it in many ways. So further starting structures brought those anions together, or moved one towards the empty site. The most promising new structures, if any, were also relaxed in r²SCAN+rVV10, and count where it finds them clearly lower. A still lower one isn't ruled out. Not every starting structure settled in the search for a distortion that traps a hole at a charge of −2, so a lower state at a charge of −1 may have been missed.", "Each charge's spin was chosen at a k-point that splits degenerate levels, and in PBEsol unless another came close there or a triplet was run as above, so a higher one may be the true one. Only the nearest neighbours are listed, so longer bonds may be left out.", "The charges +1 and −1 are stable by 0.05 eV at most, which is within this method's error, so they may not all be stable.", "Separate calculations, on this crystal or similar ones, suggest that, at a charge of 0, −1, −2, −3 or −4, the vacancy may have a lower structure than this search found, in which an atom of another element has left its own site for the empty one. So the values that this is estimated to change most aren't given, and others may be off by some tenths of an eV. The other values and notes are for the structures that were found, which may persist behind a barrier that wasn't calculated."]}, "run_times": {"this_property": ["Our DFT code, r²SCAN single point, 2 runs (8 atoms): 7 s (4×4×4 k-mesh) and 31 s (200 k-points) on 4 vCPUs (Intel Xeon).", "Our DFT code, r²SCAN single point with band energies, 3 runs (8 atoms): from 6 s (5×5×5 k-mesh, bands at 3 k-points) to 46 s (5×5×5 k-mesh, bands at 97 k-points) on 4 vCPUs, summing to 63 s.", "Our DFT code, HSE06 single point with band energies (8 atoms, 75 k-points, bands at 2 k-points): 2.1 min on 16 vCPUs (AMD EPYC).", "Our DFT code, HSE06 single point (8 atoms, 75 k-points): 58 s on 16 vCPUs (AMD EPYC).", "Our DFT code, r²SCAN DFPT permittivity and Born charges with their ground state (8 atoms, 4×4×4 k-mesh): 3.7 min on 16 vCPUs (AMD EPYC).", "Our DFT code, r²SCAN DFPT Γ-point phonons with their ground state (8 atoms, 4×4×4 k-mesh): 13 min on 16 vCPUs (AMD EPYC).", "pydefect, finite-size charge corrections, 51 runs: 2 to 4 s each on 4 vCPUs, summing to 1.9 min.", "Our DFT code, r²SCAN+rVV10 relaxation of a supercell's atoms, to compare its spins, 4 runs (47 atoms, 1 k-point): from 75 s (1 step) to 19 min (spin-polarised, 10 steps) on 4 vCPUs (Intel Xeon), summing to 30 min.", "Our DFT code, HSE06 single point of a supercell, to compare its spins, 6 runs (47 atoms, 1 k-point): from 1.8 min to 5.3 min (spin-polarised) on 4 vCPUs (Intel Xeon), summing to 23 min.", "Our DFT code, HSE06 single point of the perfect supercell for the step to the valence-band top (48 atoms, 1 k-point): 16 s on 16 vCPUs (Intel Xeon).", "Our DFT code, HSE06 single point with band edges for the step to the valence-band top (8 atoms, 100 k-points): 26 s on 16 vCPUs (Intel Xeon).", "Its runs, timed or not, include those on the perfect crystal, and the semilocal search for the defect's structures."]}}